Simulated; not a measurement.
{"formula": "Y2ScInC", "space_group": "P4/mmm", "property": "electric field gradients and quadrupole couplings", "method": {"name": "r²SCAN", "program": "dft", "known_error": "In our tests on 74 crystals, 83 quadrupole couplings of various elements lay typically 10% from the measured ones, and within 25% four times in five, though small ones can be far off."}, "notes": ["The gradients are for atoms at rest. Vzz is the tensor's principal value of largest size. A coupling is the size of eQVzz/h, for the isotope's tabulated quadrupole moment Q (Stone, IAEA, INDC(NDS)-0833, 2021).", "Spin–orbit coupling is left out, which can move the gradients at and beside In. In our tests it moved some heavy elements' by next to nothing, and Bi's in Bi₂Se₃ by over half."], "caution": "Some of these results are doubtful; see the notes after them.", "values": {"sites": {"Y": {"Vzz_1e21_V_per_m2": -19.6, "asymmetry": 0.01}, "Sc": {"Vzz_1e21_V_per_m2": -11.9, "asymmetry": 0.0, "isotope": "45Sc", "quadrupole_coupling_size_MHz": 63.4, "highest_NQR_line_MHz": 13.6}, "In": {"Vzz_1e21_V_per_m2": -4.36, "asymmetry": 0.0, "Vzz_axis": "along c", "isotope": "115In", "quadrupole_coupling_size_MHz": 81.4, "highest_NQR_line_MHz": 13.6}, "C": {"Vzz_1e21_V_per_m2": -0.18, "asymmetry": 0.0}}}, "structure": {"cell": {"a": 4.913, "c": 4.583}, "sites": [["Y", "2e", 0, 0.5, 0.5], ["Sc", "1a", 0, 0, 0], ["In", "1c", 0.5, 0.5, 0], ["C", "1b", 0, 0, 0.5]], "relaxed_in": "r²SCAN", "starting_structure": "a calculated one from the Alexandria database"}, "ground_state": {"method": "r²SCAN", "program": "dft", "energy_above_hull_meV_per_atom": 18, "magnetic_order": "none"}, "notes_on_the_results": {"notes": ["By Löwdin's projections, In's p orbital along the axis of Vzz holds 0.95 electrons, and the two across it 0.96 each on average. These counts move charge from anions to cations, so they compare only between sites with like neighbours, and to about 0.03 electron. In our tests an imbalance of under 0.2 electron followed the gradient poorly.", "At Y, Sc and C, a coarser mesh of k-points may change the gradient by up to a quarter, or by 0.04 × 10²¹ V/m² where it is small.", "The remaining notes are on the crystal's structure and ground state.", "The ground state's bands, in r²SCAN, touch or overlap only slightly, and that functional can close a real gap."]}, "run_times": {"this_property": ["r²SCAN single point with electric field gradients, 2 runs (5 atoms): 13 s (1,620 k-points) and 20 s (3,528 k-points) on 4 vCPUs (AMD EPYC).", "r²SCAN single point (5 atoms, 784 k-points): 9 s on 4 vCPUs (AMD EPYC).", "Together these used 2.8 vCPU-minutes."]}}